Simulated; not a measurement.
{"formula": "BaSrMgP2", "space_group": "Cmc2_1", "property": "lattice thermal conductivity", "of": {"temperature_K": 300}, "method": {"name": "the phonons' Boltzmann equation with three-phonon, four-phonon and isotope scattering, and wave-like tunnelling between branches, on forces from r²SCAN+rVV10", "program": "The DFT code, phono3py 4.13 and FourPhonon 1.3, with our own scripts for the force constants", "known_error": "In our test of r²SCAN near 300 K on 44 crystals that are bonded in three dimensions, it lay typically 13% above single crystals' measured values and 50% above polycrystals', and one in ten was off by a factor of 2."}, "notes": ["Sr and Mg are ordered here on sites with like surroundings, over which a real sample may mix them at random. The conductivity is the ordered model's. Scattering by disorder is left out, so the disordered alloy's may be several times lower, above all where it mixes unlike masses.", "The conductivity is a mean over directions, for the perfect lattice as it is at 0 K, whether or not that survives to this temperature.", "The force constants were fitted to the forces in 142 randomly displaced supercells, with Born charges found by perturbation theory with r²SCAN.", "The strongest bonds set the cubic forces' share, which says little of a loosely held atom.", "The carriers' medians are weighted by the heat that each mode carries, and that of the free path needn't be the product of the other two. These medians follow whichever modes still carry the heat, so more scattering can raise them.", "Branches are counted from the lowest at each wavevector.", "The phonons' mesh has 810 wavevectors, and a listed mode's share of the heat is that of all its equivalent wavevectors together. The modes nearest Γ also stand for the longer waves that the mesh misses, so their shares, and those of the lowest frequencies, depend on the mesh.", "Tunnelling between branches is in the conductivity, and is left out of the shares of the heat and of the medians.", "Wavevectors q are in the reciprocal axes of the conventional cell. After ≡ comes the shortest equivalent one.", "The remaining notes are on the crystal's structure and ground state.", "The gap in r²SCAN+rVV10 is typically 20 to 30% too narrow, by our tests."], "values": {"conductivity_W_per_m_K": 3.3, "conductivity_by_axis_W_per_m_K": {"a": 4.3, "b": 2.4, "c": 3.1}, "isotopically_pure_conductivity_W_per_m_K": 3.3, "conductivity_in_100_nm_grains_W_per_m_K": 2.1, "conductivity_by_axis_within_one_100_nm_grain_W_per_m_K": {"a": 3.0, "b": 1.3, "c": 2.1}, "frequency_below_which_heat_is_carried_in_100_nm_grains_cm-1": {"50%": 55, "90%": 196}, "percent_of_heat_by_the_lowest_three_branches_in_100_nm_grains": 62, "lattice_thermal_diffusivity_mm2_per_s": 2.4, "isochoric_heat_capacity_MJ_per_m3_K": 1.37, "heat_carriers": {"median_free_path_nm": 44, "median_speed_km_per_s": 2.3, "median_lifetime_ps": 19, "percent_of_heat_capacity_that_carries_half_the_heat": 0.88}, "frequency_below_which_heat_is_carried_cm-1": {"50%": 44, "90%": 135}, "percent_of_heat_by_frequency_cm-1": {"0 to 25": 19, "25 to 50": 42, "50 to 75": 18, "75 to 100": 7, "100 to 125": 4, "125 to 150": 1, "150 to 175": 1, "175 to 200": 3, "200 to 225": 2, "over 225": 4}, "percent_of_heat_by_branch": {"1": 23, "2": 22, "3": 29, "4": 3, "5": 2, "6": 2, "7 to 30": 18}, "modes_that_carry_the_most_heat": [{"branch": 3, "at": "q = (1/15, 0, 0)", "equivalent_wavevectors": 2, "frequency_cm-1": 26, "speed_km_per_s": 5.0, "lifetime_ps": 78, "percent_of_heat": 3.6}, {"branch": 3, "at": "q = (0, 0, 1/9)", "equivalent_wavevectors": 2, "frequency_cm-1": 20, "speed_km_per_s": 3.8, "lifetime_ps": 130, "percent_of_heat": 3.3}, {"branch": 3, "at": "q = (0, 1/3, 1/9)", "equivalent_wavevectors": 4, "frequency_cm-1": 38, "speed_km_per_s": 4.4, "lifetime_ps": 39, "percent_of_heat": 3.0}, {"branch": 3, "at": "q = (1/15, 1/3, 1/9)", "equivalent_wavevectors": 8, "frequency_cm-1": 46, "speed_km_per_s": 4.3, "lifetime_ps": 20, "percent_of_heat": 2.5}, {"branch": 1, "at": "q = (1/15, 0, 1/9)", "equivalent_wavevectors": 4, "frequency_cm-1": 18, "speed_km_per_s": 2.4, "lifetime_ps": 130, "percent_of_heat": 2.3}, {"branch": 3, "at": "q = (1/15, 0, 1/9)", "equivalent_wavevectors": 4, "frequency_cm-1": 34, "speed_km_per_s": 4.6, "lifetime_ps": 31, "percent_of_heat": 2.2}, {"branch": 2, "at": "q = (1/15, 1/3, 1/9)", "equivalent_wavevectors": 8, "frequency_cm-1": 27, "speed_km_per_s": 2.7, "lifetime_ps": 42, "percent_of_heat": 2.1}, {"branch": 3, "at": "q = (0, 1/3, 0)", "equivalent_wavevectors": 2, "frequency_cm-1": 30, "speed_km_per_s": 4.5, "lifetime_ps": 36, "percent_of_heat": 2.0}], "heat_capacity_weighted_anharmonic_linewidth_percent_of_frequency": 1.5, "cubic_forces_at_classical_thermal_displacements_percent_of_harmonic": 17, "four_phonon_percent_of_heat_carrying_phonons_scattering": 4, "tunnelling_percent_of_conductivity": 3}, "structure": {"cell": {"a": 4.42, "b": 17.107, "c": 7.478}, "sites": [["Ba", "4a", 0, 0.203, 0], ["Sr", "4a", 0, 0.0341, 0.3181], ["Mg", "4a", 0, 0.4084, 0.1675], ["P", "4a", 0, 0.1631, 0.5862], ["P", "4a", 0, 0.445, 0.5211]], "relaxed_in": "r²SCAN+rVV10", "starting_structure": "a calculated one from the Open Quantum Materials Database"}, "ground_state": {"method": "r²SCAN+rVV10", "program": "dft", "energy_above_hull_meV_per_atom": 0, "magnetic_order": "none"}, "notes_on_the_results": {"notes": ["The conductivity would be 4% higher without four-phonon scattering, and 1% lower in the relaxation-time approximation.", "Our own correction for the longest sound waves, which phono3py's mesh samples poorly, gives 13% of the conductivity.", "The grains' walls are taken to scatter every phonon. The conductivity in grains includes 0.11 W/(m K) of tunnelling, which was calculated again with the walls' scattering added to the modes' widths. The values by axis within one grain include tunnelling.", "Tunnelling isn't calculated again for the mean values without four-phonon scattering and with one isotope of each element, but is held at 0.11 W/(m K).", "By the fitted force constants, the lowest optical mode at Γ is 66 cm⁻¹, moving the atoms mostly along a, with 98% of its kinetic energy on Ba; and the lowest mode of the waves that double the cell, at q = (1, 0, 1/2) ≡ (0, 1, 1/2), is 40 cm⁻¹, with 67% of its kinetic energy on Ba, 16% on Sr and 12% on P. Under 40 cm⁻¹ the fit can be off by tens of cm⁻¹, and can hide a weak instability. A mode can be low because its atoms are heavy, so these shares needn't show which atom is held most loosely.", "A separate calculation of its harmonic spectrum, by frozen waves, found no imaginary mode at its own wavevectors."]}, "run_times": {"this_property": ["Drawing of randomly displaced supercells: 1 s on 4 vCPUs (Intel Xeon).", "r²SCAN+rVV10 single point, 146 runs: from 7 s (40 atoms, 4 k-points) to 31 s (50 atoms, 18 k-points) on 16 vCPUs, summing to 31 min.", "r²SCAN DFPT permittivity and Born charges with their ground state (10 atoms, 120 k-points, further k-points of its own for the field's response): 39 s on 16 vCPUs (AMD EPYC).", "phono3py and FourPhonon, phonon Boltzmann transport with three-phonon scattering and randomly sampled four-phonon processes, after a fit of force constants to given forces (10 atoms, 810 three-phonon q-points): 4.3 min on 16 vCPUs (AMD EPYC).", "Together these used 9.5 vCPU-hours."]}}